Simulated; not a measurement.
{"material": "ZrO2, as a (001) film at -2% biaxial strain", "wanted": "its permittivity, stiffness and piezoelectric constants", "series": ["Fluorite oxides, in a cell of 32 formula units, as a (001) film at -2% strain: the host changes", "ZrO2, in a cell of 32 formula units, as a (001) film: the strain changes", "ZrO2, in a cell of 32 formula units, as a film at -2% strain: the film's plane changes"], "method": "Plane-wave PAW DFT in our DFT code, at 0 K, in a neutral periodic cell of 32 formula units, Zr32O64, with a smooth cutoff centred at 570 eV (510 in HSE06). Structures were searched with the learned potential PET-MAD, and relaxed on the forces of r²SCAN+rVV10. The film is a bulk cell with no surfaces, whose plane is held at this strain from the same composition's stress-free polar phase (positive is tensile). It can stretch and shear out of that plane. The other phases are clamped to that plane, each in the lowest of the orientations that fit it best. One that wasn't found may last in an orientation that fits less well. Values in r²SCAN, PBEsol and LDA are each relaxed again in that functional, on its own lattice. Gaps are between the last filled and the first empty level on four k-points that include Γ, after a search for lower electronic states, and HSE06's are on the r²SCAN+rVV10 structures. Optical permittivities and Born charges are by perturbation theory, on k-points that our DFT code refines. The ions' harmonic response, the stiffness and the Berry phases are by finite differences on the k-point (¼, ¼, ¼).", "definitions": "Permittivities are relative and at fixed strain, stiffnesses are at fixed field, and piezoelectric constants are the proper ones. All are those of one domain, with no part from moving walls, hopping defects or a change of phase. Axes 1, 2 and 3 are x, y and z, which lie along or near each cell's a, b and c. In the polar phase a is the long axis, and c points along the polarisation as counted from the fluorite structure. The tetragonal phase has a cell like the fluorite's, and its fourfold axis is that of its largest shift, which is usually a. d33f is along the normal of the film, with the plane across it clamped. A mean is a third of the trace. Stiffnesses are the slopes of the stress in the strained state, and C13 is that of σ3. The effective polar frequency is that at which one vibration with all the Born charges' strength would give the ions' part of the permittivity. The shifts are means along axis 3, for a field or a strain along it, and linearity is tested only there. Coordinations are Hoppe's effective ones.", "known_errors": ["Mean errors of r²SCAN+rVV10 against measurements at room temperature, with marks that were set beforehand: monoclinic and polar fluorites' static permittivity, 17% on 4 values (mark 25%); bulk yttria-stabilised zirconia's static permittivity, 21% on 4 values (mark 20%) and 44% on 1 change with doping, which misses; doped tetragonal and cubic films' static permittivity, 41% on 6 values (mark 25%), which misses; yttria-stabilised zirconia's optical permittivity, 9% on 1 value (mark 10%).", "For HfO2 and its alloys alone, the sizes were off by these amounts: static permittivity −31 to +145% (8 values).", "For ZrO2 and its alloys alone, the sizes were off by these amounts: static permittivity −11 to +27% (6 values); optical permittivity +9% (1 value).", "Laboratories differ by up to about half on these permittivities. Stiffnesses, piezoelectric constants, strained films and uncompensated vacancies weren't checked against measurements.", "Against denser k-meshes, in one or two doped cells, the semilocal permittivities, stiffnesses and e33 moved by 0.2% at most, and the shears' e by under 2%, but the one k-point splits tetragonal HfO2's two equal principal values by up to 6%.", "In 16 polar cells VASP, along our DFT code's patterns of shifts, differed on average by 2.9% in the ions' part of ε33, 3.7% in e33 and 0.6% in C33.", "In 3 doped hafnias, the standard deviation between two or three quasi-random arrangements was 0 to 2% in the monoclinic phase's mean static permittivity, 1 to 5% in the polar one's, 18 to 39% in the tetragonal one's and 7 to 43% in e33.", "In 5 doped zirconias, the standard deviation between two or three quasi-random arrangements was 0 to 1% in the monoclinic phase's mean static permittivity, 1 to 10% in the polar one's, 2 to 7% in the tetragonal one's and 3 to 32% in e33."], "phases": {"polar orthorhombic (Pca2₁)": {"mean_static_permittivity": {"r²SCAN+rVV10": 23.4, "r²SCAN": 24.0, "PBEsol": 24.6, "LDA": 23.2}, "static_permittivity_normal_to_the_film": {"r²SCAN+rVV10": 25.7, "r²SCAN": 26.4, "PBEsol": 26.4, "LDA": 24.9}, "static_permittivity_11_22_33": {"r²SCAN+rVV10": [20.1, 24.3, 25.7], "r²SCAN": [20.6, 25.0, 26.4], "PBEsol": [21.2, 26.1, 26.4], "LDA": [20.0, 24.6, 24.9]}, "mean_optical_permittivity": {"r²SCAN+rVV10": 5.07, "r²SCAN": 5.05, "PBEsol": 5.53, "LDA": 5.51}, "e33_C_per_m2": {"r²SCAN+rVV10": -0.98, "r²SCAN": -0.76, "PBEsol": -0.9, "LDA": -1.19}, "e31_C_per_m2": {"r²SCAN+rVV10": -0.9, "r²SCAN": -1.02, "PBEsol": -0.82, "LDA": -0.64}, "e32_C_per_m2": {"r²SCAN+rVV10": -2.0, "r²SCAN": -1.93, "PBEsol": -1.88, "LDA": -1.85}, "e15_C_per_m2": {"r²SCAN+rVV10": -0.07, "r²SCAN": -0.09, "PBEsol": -0.06, "LDA": -0.02}, "e24_C_per_m2": {"r²SCAN+rVV10": 0.84, "r²SCAN": 0.85, "PBEsol": 0.9, "LDA": 0.9}, "d33f_pm_per_V": {"r²SCAN+rVV10": -2.43, "r²SCAN": -1.87, "PBEsol": -2.28, "LDA": -2.91}, "C11_C22_C33_GPa": {"r²SCAN+rVV10": [450, 394, 405], "r²SCAN": [438, 396, 409], "PBEsol": [435, 382, 395], "LDA": [463, 399, 409]}, "C23_C13_C12_GPa": {"r²SCAN+rVV10": [147, 138, 200], "r²SCAN": [148, 133, 191], "PBEsol": [146, 139, 196], "LDA": [153, 153, 214]}, "C44_C55_C66_GPa": {"r²SCAN+rVV10": [92, 103, 147], "r²SCAN": [90, 98, 143], "PBEsol": [85, 96, 140], "LDA": [90, 104, 149]}, "gap_eV": {"r²SCAN+rVV10": 4.37, "r²SCAN": 4.37, "PBEsol": 3.82, "LDA": 3.86, "HSE06": 5.49}, "lattice_constants_A": {"r²SCAN+rVV10": [5.165, 4.96, 5.152], "r²SCAN": [5.18, 4.97, 5.164], "PBEsol": [5.152, 4.95, 5.141], "LDA": [5.109, 4.916, 5.105]}, "what_explains_them_in_r²SCAN+rVV10": {"volume_per_cation_site_A3": 33.0, "density_g_per_cm3": 6.201, "by_element": {"Zr": {"coordination": 6.8, "bond_A": 2.131, "bader_charge_e": 2.69, "mean_born_charge_e": 5.38, "shift_against_O_pm_per_MV_per_cm": 0.83, "shift_against_O_pm_per_percent_of_strain": -0.88}, "O": {"coordination": 3.4, "bond_A": 2.129, "bader_charge_e": -1.34, "mean_born_charge_e": -2.69}}, "mean_stress_in_the_plane_GPa": -9.9, "anions'_mean_polar_shift_A": 0.306, "effective_polar_frequency_per_cm": 325, "ions'_part_of_the_permittivity_33": {"linear": 20.8, "between fields of ±1 MV/cm": 20.7}, "with_the_ions_clamped": {"e33_C_per_m2": 0.7, "C33_GPa": 436}, "ions'_part_of_e33_C_per_m2": {"linear": -1.68, "between strains of ±0.5%": -1.69}}}, "tetragonal (P4₂/nmc)": {"orientation": "It has its fourfold axis in the film's plane.", "mean_static_permittivity": {"r²SCAN+rVV10": 38.5, "r²SCAN": 42.5, "PBEsol": 41.1, "LDA": 35.1}, "static_permittivity_normal_to_the_film": {"r²SCAN+rVV10": 52.7, "r²SCAN": 59.8, "PBEsol": 56.1, "LDA": 45.2}, "static_permittivity's_principal_values": {"r²SCAN+rVV10": [18.3, 44.5, 52.7], "r²SCAN": [18.1, 49.4, 59.8], "PBEsol": [19.6, 47.6, 56.1], "LDA": [20.1, 39.9, 45.2]}, "mean_optical_permittivity": {"r²SCAN+rVV10": 5.13, "r²SCAN": 5.1, "PBEsol": 5.61, "LDA": 5.61}, "gap_eV": {"r²SCAN+rVV10": 4.56, "r²SCAN": 4.58, "PBEsol": 3.98, "LDA": 3.94, "HSE06": 5.67}, "lattice_constants_A": {"r²SCAN+rVV10": [5.165, 4.96, 5.121], "r²SCAN": [5.18, 4.97, 5.133], "PBEsol": [5.152, 4.95, 5.106], "LDA": [5.109, 4.916, 5.064]}, "share_of_Hf_and_Zr_with_eight_bonds_of_those_that_vacancies_allow": {"r²SCAN+rVV10": 1.0, "r²SCAN": 1.0, "PBEsol": 1.0, "LDA": 1.0}, "what_explains_them_in_r²SCAN+rVV10": {"volume_per_cation_site_A3": 32.8, "density_g_per_cm3": 6.239, "by_element": {"Zr": {"coordination": 6.9, "bond_A": 2.149, "bader_charge_e": 2.7, "mean_born_charge_e": 5.48, "shift_against_O_pm_per_MV_per_cm": 1.74}, "O": {"coordination": 3.4, "bond_A": 2.149, "bader_charge_e": -1.35, "mean_born_charge_e": -2.74}}, "mean_stress_in_the_plane_GPa": -7.9, "anions'_mean_tetragonal_shift_along_a_b_c_A": [0.24, 0.0, 0.0], "effective_polar_frequency_per_cm": 243, "ions'_part_of_the_permittivity_33": {"linear": 47.3, "between fields of ±1 MV/cm": 47.3}}}, "monoclinic (P2₁/c)": {"orientation": "It has its long axis (when stress-free) along the film's normal and its twofold axis in the film's plane.", "mean_static_permittivity": {"r²SCAN+rVV10": 18.8, "r²SCAN": 19.1, "PBEsol": 19.6, "LDA": 18.6}, "static_permittivity_normal_to_the_film": {"r²SCAN+rVV10": 16.0, "r²SCAN": 16.2, "PBEsol": 16.4, "LDA": 15.6}, "static_permittivity's_principal_values": {"r²SCAN+rVV10": [15.7, 19.8, 20.9], "r²SCAN": [15.9, 20.3, 21.2], "PBEsol": [16.2, 20.7, 21.9], "LDA": [15.5, 19.4, 20.8]}, "mean_optical_permittivity": {"r²SCAN+rVV10": 4.92, "r²SCAN": 4.89, "PBEsol": 5.34, "LDA": 5.34}, "gap_eV": {"r²SCAN+rVV10": 4.27, "r²SCAN": 4.22, "PBEsol": 3.63, "LDA": 3.65, "HSE06": 5.34}, "lattice_constants_A": {"r²SCAN+rVV10": [5.165, 4.96, 5.359], "r²SCAN": [5.18, 4.97, 5.398], "PBEsol": [5.152, 4.95, 5.371], "LDA": [5.109, 4.916, 5.32]}, "what_explains_them_in_r²SCAN+rVV10": {"angles_deg": [82.2, 90.0, 90.0], "volume_per_cation_site_A3": 34.0, "density_g_per_cm3": 6.017, "by_element": {"Zr": {"coordination": 6.7, "bond_A": 2.124, "bader_charge_e": 2.68, "mean_born_charge_e": 5.32, "shift_against_O_pm_per_MV_per_cm": 0.44}, "O": {"coordination": 3.4, "bond_A": 2.123, "bader_charge_e": -1.34, "mean_born_charge_e": -2.66}}, "mean_stress_in_the_plane_GPa": -9.6, "effective_polar_frequency_per_cm": 369, "ions'_part_of_the_permittivity_33": {"linear": 11.3, "between fields of ±1 MV/cm": 11.3}}}}, "changes": {"from": "ZrO2, as a (001) film at 0% biaxial strain", "the polar phase's static permittivity normal to the film": {"r²SCAN+rVV10": -1.0, "r²SCAN": -1.2, "PBEsol": -1.0, "LDA": -0.6, "methods_agree_on_the_sign": "yes"}, "the polar phase's e33, in C/m²": {"r²SCAN+rVV10": 0.68, "r²SCAN": 0.73, "PBEsol": 0.67, "LDA": 0.59, "methods_agree_on_the_sign": "yes"}, "the polar phase's d33 with its plane clamped, in pm/V": {"r²SCAN+rVV10": 1.99, "r²SCAN": 2.04, "PBEsol": 2.02, "LDA": 1.86, "methods_agree_on_the_sign": "yes"}, "the tetragonal phase's static permittivity normal to the film, with its fourfold axis in the film's plane": {"r²SCAN+rVV10": -17.0, "r²SCAN": -21.9, "PBEsol": -20.3, "LDA": -13.1, "methods_agree_on_the_sign": "yes"}, "the monoclinic phase's static permittivity normal to the film, with its long axis (when stress-free) along the film's normal and its twofold axis in the film's plane": {"r²SCAN+rVV10": -0.4, "r²SCAN": -0.6, "PBEsol": -0.6, "LDA": -0.4, "methods_agree_on_the_sign": "yes"}}, "r²SCAN+rVV10_structure_of_the_polar_phase": {"cell_A": [[10.331, 0.0, 0.0], [0.0, 9.919, 0.0], [-0.001, -0.002, 10.304]], "fractional_positions": {"Zr": "0.9841 0.9905 0.0000; 0.9841 0.9905 0.5000; 0.0159 0.7595 0.7500; 0.0159 0.7595 0.2500; 0.9841 0.4905 0.0000; 0.9841 0.4905 0.5000; 0.0159 0.2595 0.7500; 0.0159 0.2595 0.2500; 0.7660 0.9905 0.7500; 0.7660 0.9905 0.2500; 0.7340 0.7595 0.0000; 0.7340 0.7595 0.5000; 0.7660 0.4905 0.7500; 0.7660 0.4905 0.2500; 0.7340 0.2595 0.0000; 0.7340 0.2595 0.5000; 0.4841 0.9905 0.0000; 0.4841 0.9905 0.5000; 0.5159 0.7595 0.7500; 0.5159 0.7595 0.2500; 0.4841 0.4905 0.0000; 0.4841 0.4905 0.5000; 0.5159 0.2595 0.7500; 0.5159 0.2595 0.2500; 0.2660 0.9905 0.7500; 0.2660 0.9905 0.2500; 0.2340 0.7595 0.0000; 0.2340 0.7595 0.5000; 0.2660 0.4905 0.7500; 0.2660 0.4905 0.2500; 0.2340 0.2595 0.0000; 0.2340 0.2595 0.5000", "O": "0.8689 0.8532 0.8746; 0.8811 0.8532 0.6246; 0.8689 0.8532 0.3746; 0.8811 0.8532 0.1246; 0.9358 0.5873 0.8161; 0.8143 0.5873 0.5661; 0.9358 0.5873 0.3161; 0.8143 0.5873 0.0661; 0.8689 0.3532 0.8746; 0.8811 0.3532 0.6246; 0.8689 0.3532 0.3746; 0.8811 0.3532 0.1246; 0.9358 0.0873 0.8161; 0.8143 0.0873 0.5661; 0.9358 0.0873 0.3161; 0.8143 0.0873 0.0661; 0.6190 0.8969 0.8746; 0.6311 0.8968 0.6246; 0.6190 0.8969 0.3746; 0.6311 0.8968 0.1246; 0.6857 0.6628 0.8160; 0.5643 0.6628 0.5661; 0.6857 0.6628 0.3160; 0.5643 0.6628 0.0661; 0.6190 0.3969 0.8746; 0.6311 0.3968 0.6246; 0.6190 0.3969 0.3746; 0.6311 0.3968 0.1246; 0.6857 0.1627 0.8160; 0.5643 0.1628 0.5661; 0.6857 0.1627 0.3160; 0.5643 0.1628 0.0661; 0.3689 0.8532 0.8746; 0.3811 0.8532 0.6246; 0.3689 0.8532 0.3746; 0.3811 0.8532 0.1246; 0.4358 0.5873 0.8161; 0.3143 0.5873 0.5661; 0.4358 0.5873 0.3161; 0.3143 0.5873 0.0661; 0.3689 0.3532 0.8746; 0.3811 0.3532 0.6246; 0.3689 0.3532 0.3746; 0.3811 0.3532 0.1246; 0.4358 0.0873 0.8161; 0.3143 0.0873 0.5661; 0.4358 0.0873 0.3161; 0.3143 0.0873 0.0661; 0.1190 0.8969 0.8746; 0.1311 0.8968 0.6246; 0.1190 0.8969 0.3746; 0.1311 0.8968 0.1246; 0.1857 0.6628 0.8160; 0.0643 0.6628 0.5661; 0.1857 0.6627 0.3160; 0.0643 0.6628 0.0661; 0.1190 0.3969 0.8746; 0.1311 0.3968 0.6246; 0.1190 0.3969 0.3746; 0.1311 0.3968 0.1246; 0.1857 0.1628 0.8160; 0.0643 0.1628 0.5661; 0.1857 0.1628 0.3160; 0.0643 0.1628 0.0661"}}, "run_times": ["one phase's search with PET-MAD, and its r²SCAN+rVV10 relaxations in our DFT code, 3 runs (96 atoms): 53 to 91 s each on 4 vCPUs (AMD EPYC).", "one phase's r²SCAN+rVV10 relaxations in our DFT code as a clamped film, with starts and steps from PET-MAD, 3 runs (96 atoms): 44 to 89 s each on 16 vCPUs (AMD EPYC).", "r²SCAN+rVV10 relaxations and responses to fields and strains, for 3 phases, in our DFT code (96 atoms): 3,805 s on 8 vCPUs (AMD EPYC).", "the phases relaxed again in r²SCAN, in our DFT code, with steps from PET-MAD (96 atoms): 229 s on 4 vCPUs (AMD EPYC).", "r²SCAN relaxations and responses to fields and strains, for 3 phases, in our DFT code (96 atoms): 3,144 s on 8 vCPUs (AMD EPYC).", "the phases relaxed again in PBEsol, in our DFT code, with steps from PET-MAD (96 atoms): 208 s on 4 vCPUs (AMD EPYC).", "PBEsol relaxations and responses to fields and strains, for 3 phases, in our DFT code (96 atoms): 1,911 s on 8 vCPUs (AMD EPYC).", "the phases relaxed again in LDA, in our DFT code, with steps from PET-MAD (96 atoms): 168 s on 4 vCPUs (AMD EPYC).", "LDA relaxations and responses to fields and strains, for 3 phases, in our DFT code (96 atoms): 1,694 s on 8 vCPUs (AMD EPYC).", "HSE06 single points in our DFT code, with a search for lower electronic states (96 atoms): 28 s on one H200."]}